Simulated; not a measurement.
{"formula": "Ca2Ni3Ga5", "space_group": "Ibam", "property": "orbital make-up of the electronic states", "method": {"name": "r²SCAN, with Löwdin's projections of the states", "program": "our DFT code", "known_error": "In our tests on 61 crystals, our DFT code and VASP agreed within 0.05 eV on a centre and 1 point on a share nine times in ten, but another choice of orbitals often changes a share by 10 to 60% of itself, and typically moves a centre by 0.1 eV, or by 0.3 for an early metal's d and 0.7 for a metal's p."}, "notes": ["Our DFT code projects the states on free atoms' orbitals, made orthogonal by Löwdin's method, and our own script averages over energy, so counts and shares are approximate.", "A shell's centre is the mean energy of the middle 80% of its filled states, over all its element's atoms, and its marks are the means around their 10% and 90% points. Its count includes its share of the bonds, so a formally empty shell has one too.", "Energies are from the Fermi level, and states are counted down to −12 eV, or −17 for Ga 4s and Ga 4p. A shell may have gaps between its marks, so its centre is a mean and needn't be a level. Weight in a distant band can pull a mark far out, and the centre too.", "Densities of states are of both spins, and are converged to about 5%, except beside narrow peaks and in dips. Those at the Fermi level are averaged over about 0.1 eV, so beside a steep edge they take in its tail.", "The rest of the states lies in shells that aren't named, such as most elements' outer s, or in no orbital, as between the atoms. Most metals' empty p shells aren't projected on, so their neighbours' counts and shares take in part of that weight.", "The empty d shell of Ca is projected on for the shares, and not for the counts.", "The d shell of Ca is wide enough to take in part of the neighbours' states, so its weight at the Fermi level can be too high."], "caution": "The crystal's structure or ground state is in some doubt; see the notes after the results.", "structure": {"cell": {"a": 9.756, "b": 12.294, "c": 5.56}, "sites": [["Ca", "8j", 0.2257, 0.3567, 0], ["Ni", "4a", 0, 0, 0.25], ["Ni", "8j", 0.0892, 0.6441, 0], ["Ga", "4b", 0.5, 0, 0.25], ["Ga", "8g", 0, 0.2104, 0.25], ["Ga", "8j", 0.1727, 0.0888, 0]], "relaxed_in": "r²SCAN", "starting_structure": "a calculated one from the Alexandria database"}, "values": {"filled_shells": {"Ni 3d": {"electrons_per_atom": 8.9, "centre_eV": -1.88, "lower_mark_eV": -2.9, "upper_mark_eV": -1.0}, "Ga 4s": {"electrons_per_atom": 1.3, "centre_eV": -6.37, "lower_mark_eV": -9.3, "upper_mark_eV": -2.3}, "Ga 4p": {"electrons_per_atom": 2.5, "centre_eV": -2.93, "lower_mark_eV": -7.2, "upper_mark_eV": -0.5}}, "states_at_the_fermi_level_per_eV_per_atom": 0.43, "mean_states_per_eV_per_atom_in_ranges_from_the_fermi_level": {"−1.5 to 0 eV": 0.78, "−0.3 to 0 eV": 0.44, "0 to 0.3 eV": 0.4, "0 to 1.5 eV": 0.36}, "shares_at_the_fermi_level_percent": {"Ga 4p": 41, "Ni 3d": 33, "Ca 3d": 15, "Ga 4s": 5, "the rest": 6}, "states_at_the_fermi_level_per_eV_per_atom_of_its_element": {"Ca 3d": 0.33, "Ni 3d": 0.47, "Ga 4s": 0.043, "Ga 4p": 0.35}}, "ground_state": {"method": "r²SCAN", "program": "our DFT code", "energy_above_hull_meV_per_atom": 35, "magnetic_order": "ferromagnetic", "kind_of_order_is_decided_in_this_method": false}, "notes_on_the_results": {"notes": ["Within 1.5 eV of the Fermi level the density of states, per eV and atom and averaged over about 0.1 eV, is highest (1.84) at the lower end of that range. Within 1.5 eV of the Fermi level it is lowest (0.30) at +1.20 eV.", "The remaining notes are on the crystal's structure and ground state.", "The magnetic order is undecided, since the lowest states are too close to rank with confidence. DFT often gives a metal weak moments that the real one lacks, so this one's may not be real."]}, "run_times": {"this_property": ["Our DFT code, r²SCAN single point with density of states, 2 runs (20 atoms, 8×8×8 k-mesh, 14×14×14 k-mesh for the density of states, spin-polarised): 6.0 to 7.6 min each on 16 vCPUs.", "Of these, the runs added for the analysis of the shells (methods run: r²SCAN) used 96 vCPU-minutes.", "Of these, the runs added for the analysis of the Fermi level (methods run: r²SCAN) used 2.0 vCPU-hours.", "A calculation may also rest on runs that weren't added for it."]}}